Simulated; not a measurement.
{"molecule": "BH2Ph", "what": "The cross section and rate for the ionisation of phenylborane by electrons, with its polarisability, in the gas", "formula": "C6H7B", "ligands": {"Ph": "phenyl"}, "about": "Each species is calculated as one molecule in vacuum, in its lowest form found. Molecules are chosen to fill series, and some have never been made.", "series": ["The ions of MH2Ph, in the gas", "The ions of BPhX2, in the gas", "The ions of BH2X, in the gas"], "method": {"structure": "The lowest form found of the neutral, a singlet, from starts that the learned potential OrbMol-v2 proposed. It was relaxed in ωB97X-D3(BJ), in PySCF.", "cross_section": "The binary-encounter-Bethe (BEB) model of Kim and Rudd (Phys. Rev. A 50, 3954), a formula with no fitted constant, on the binding and kinetic energies of Hartree–Fock orbitals from PySCF 2.15.1. Those are in def2-TZVP. The level with the largest share (100%) of the orbital that ωB97X-D3(BJ)'s ion lacks is moved to ωB97M-V's vertical ionisation energy, as is any that lies above that, and the others keep Hartree–Fock's energies, which are often too deep. The rates depend strongly on those levels, so they're rougher than the peak. It's the total over all the ions that a collision gives, but leaves out excitation followed by autoionisation. Orbitals of like energies are listed together.", "on_G₀W₀'s_levels": "The same sum, on ωB97X-D3(BJ)'s orbitals in that basis, with their binding energies from PySCF's G₀W₀ (density-fitted, by analytic continuation), and with no level moved. Each estimates a band of the photoelectron spectrum, without spin–orbit coupling, though beyond about 20 eV a real band often breaks up into satellites. Levels that DFT puts deeper than 40 eV only keep DFT's energies, and are marked so. A level's make-up is Löwdin's, in the free atoms' orbitals.", "dipole_and_polarisability": "ωB97M-V without its VV10 term, in PySCF, with all electrons in x2c-TZVPPall and diffuse functions. The polarisability is the electronic part alone, from the dipole in small static fields."}, "checks_against_measurements": ["On 13 measured peak cross sections of main-group molecules (etchants, CO2 and halides of Si, Ga, Ge and Sn), BEB on Hartree–Fock's levels is off by a mean of 1.54 Å² (20.6%), and it misses the limits that were set beforehand (20% in values, 50% in their differences, and 85% of those with the right sign). Its mean signed error is -9.8%, and its largest is 3.71 Å². Its differences between related molecules are 38% off, and 10 of the 11 that are clearly not zero have the right sign. On those 13, BEB on G₀W₀'s levels is off by 22.7%, and misses the limits too. On 7 more (alcohols, oxides of nitrogen and C2H2), which are too few to judge, the two are off by 12.5% and 20.6%, or 16.1% and 19.5% with a rough value for SiMe4.", "The rates, and the cross sections away from the peak, aren't checked.", "On 240 measured photoelectron bands up to 20 eV, of 50 small closed-shell molecules with no metal (matched in order), G₀W₀ is off by a mean of 0.24 eV (1.6%) and at most 1.0 eV, which passes the limit of 3% that was set beforehand. On 58 measured first bands of closed shells, many with heavy atoms, G₀W₀ is off by a mean of 0.15 eV (1.3%) and at most 0.5 eV, which passes the limit of 3% that was set beforehand. Radicals' aren't checked.", "On 16 measured polarisabilities (of hydrides, halides, three metallocenes and OsO4), ωB97M-V is off by a mean of 0.31 Å³ (3.6%), which passes the limit of 6% that was set beforehand, as do its trends. It had no case like this one, so this counts as unchecked."], "vertical_ionisation_energy_eV": {"ωB97M-V": 9.41, "PBE0-D3(BJ)": 9.39, "r²SCAN-D4": 9.37, "B2GP-PLYP-D3(BJ)": 9.47, "CCSD(T)": 9.55}, "Hartree–Fock_orbitals_[binding_eV,kinetic_eV,electrons]": [[9.3, 27.8, 2, "moved to the ionisation energy"], [9.4, 26.6, 2], [12.7, 36.7, 2], [12.8, 25.0, 2], [13.6, 34.1, 2], [13.8, 23.4, 2], [14.9, 32.4, 2], [16.1, 32.2, 2], [17.0, 31.5, 2], [17.1, 38.2, 2], [18.1, 31.4, 2], [19.7, 26.0, 2], [22.6, 38.8, 4], [27.7, 42.1, 4], [31.4, 39.1, 2], [206.6, 296.7, 2], [305.9, 435.9, 12]], "BEB_cross_section_Å²": {"10 eV": 0.189, "12 eV": 0.877, "15 eV": 2.3, "20 eV": 5.36, "30 eV": 10.1, "50 eV": 14.0, "70 eV": 14.8, "100 eV": 14.4, "200 eV": 11.3, "500 eV": 6.6, "1000 eV": 4.0}, "its_peak": {"eV": 73, "Å²": 14.8}, "BEB_rate_coefficient_for_Maxwellian_electrons_m³_per_s": {"kT = 2 eV": {"value": 4.4e-16, "with_the_methods'_highest_and_lowest_ionisation_energies": [4.1e-16, 4.5e-16]}, "kT = 3 eV": {"value": 3.3e-15, "with_the_methods'_highest_and_lowest_ionisation_energies": [3.1e-15, 3.3e-15]}, "kT = 5 eV": {"value": 2e-14, "with_the_methods'_highest_and_lowest_ionisation_energies": [2e-14, 2e-14]}, "kT = 10 eV": {"value": 1e-13, "with_the_methods'_highest_and_lowest_ionisation_energies": [1e-13, 1e-13]}}, "on_G₀W₀'s_levels": {"G₀W₀_levels_[binding_eV,kinetic_eV,electrons,make-up]": [[9.5, 29.3, 4, "96% C 2p"], [11.6, 37.6, 2, "59% C 2p"], [12.0, 26.8, 2, "43% H 1s, 32% B 2p"], [12.6, 33.7, 2, "53% C 2p, 35% H 1s"], [12.8, 24.9, 2, "94% C 2p"], [13.7, 33.1, 2, "54% C 2p, 29% H 1s"], [14.7, 33.1, 2, "72% C 2p, 25% H 1s"], [15.3, 38.3, 2, "91% C 2p"], [15.5, 32.9, 2, "44% C 2p, 36% H 1s"], [16.5, 32.0, 2, "36% H 1s, 32% C 2p"], [17.8, 26.2, 2, "57% C 2p, 25% H 1s"], [19.8, 39.4, 4, "50% C 2p, 30% C 2s"], [23.7, 42.9, 4, "59% C 2s, 27% C 2p"], [26.5, 39.7, 2, "71% C 2s"], [186.3, 296.2, 2, "99% B 1s", "DFT's"], [279.9, 435.4, 12, "99% C 1s", "DFT's"]], "BEB_cross_section_Å²": {"10 eV": 0.143, "12 eV": 0.818, "15 eV": 2.67, "20 eV": 6.32, "30 eV": 11.7, "50 eV": 15.8, "70 eV": 16.6, "100 eV": 16.0, "200 eV": 12.5, "500 eV": 7.25, "1000 eV": 4.38}, "its_peak": {"eV": 71, "Å²": 16.6}, "BEB_rate_coefficient_for_Maxwellian_electrons_m³_per_s": {"kT = 2 eV": 4.7e-16, "kT = 3 eV": 3.7e-15, "kT = 5 eV": 2.3e-14, "kT = 10 eV": 1.2e-13}, "agreement": "Its first level, at 9.46 eV, is within 1% of ωB97M-V's vertical ionisation energy. Its peak is 12% above that on Hartree–Fock's levels, and its rate at kT = 3 eV is 12% above theirs."}, "in_ωB97M-V": {"dipole_moment_D": 1.58, "mean_polarisability_Å³": 12.9}, "atoms_in_ωB97X-D3(BJ)_Å": "B 0.000 0.000 0.000; H 0.918 0.654 0.415; H -0.667 0.431 -0.901; C -1.394 -2.155 0.141; C -1.684 -3.400 0.695; C -0.899 -3.890 1.743; C 0.172 -3.139 2.236; C 0.456 -1.895 1.675; C -0.318 -1.376 0.617; H -2.006 -1.768 -0.680; H -2.520 -3.994 0.314; H -1.125 -4.867 2.181; H 0.781 -3.528 3.057; H 1.293 -1.304 2.058", "run_times": ["ωB97X-D3(BJ) relaxations of a neutral species, with its vibrations, and its single points in four functionals and with spin–orbit coupling, and its ions at that structure, its Hartree–Fock orbitals and its dipole in small fields, in PySCF (14 atoms): 423 s on 8 vCPUs (Intel Xeon).", "ωB97X-D3(BJ) single points of a neutral and its cation, with the neutral's Hartree–Fock orbitals and G0W0 levels, in PySCF (14 atoms): 45 s on 4 vCPUs (Intel Xeon)."]}